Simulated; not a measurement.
{"formula": "NaTiO(AsO4)", "space_group": "P2_1/c", "property": "orbital make-up of the electronic states", "method": {"name": "r²SCAN, with Löwdin's projections of the states", "program": "our DFT code", "known_error": "In our tests on 61 crystals, our DFT code and VASP agreed within 0.05 eV on a centre and 1 point on a share nine times in ten, but another choice of orbitals often changes a share by 10 to 60% of itself, and typically moves a centre by 0.1 eV, or by 0.3 for an early metal's d and 0.7 for a metal's p."}, "notes": ["Our DFT code projects the states on free atoms' orbitals, made orthogonal by Löwdin's method, and our own script averages over energy, so counts and shares are approximate.", "A shell's centre is the mean energy of the middle 80% of its filled states, over all its element's atoms, and its marks are the means around their 10% and 90% points. Its count includes its share of the bonds, so a formally empty shell has one too.", "What a shell has below the lowest energy that is counted, as in the 2s bands of N, O and F, is left out, so its count can be short.", "Energies are from the valence-band top, and states are counted down to −12 eV, or −17 for As 4s. A shell may have gaps between its marks, so its centre is a mean and needn't be a level. Weight in a distant band can pull a mark far out, and the centre too.", "The shares of the highest filled and the lowest empty state are means over any states that are degenerate with them. Those within 0.3 eV can differ, since a flatter band nearby can outweigh that state.", "The rest of the states lies in shells that aren't named, such as most elements' outer s, or in no orbital, as between the atoms. Most metals' empty p shells aren't projected on, so their neighbours' counts and shares take in part of that weight.", "The remaining notes are on the crystal's structure and ground state.", "In a wide-gap oxide of Ti, V, Nb, Ta, Mo or W, the gap in r²SCAN is typically 0 to 15% below the measured edge of absorption, by our tests."], "values": {"filled_shells": {"Ti 3d": {"electrons_per_atom": 1.9, "centre_eV": -2.59, "lower_mark_eV": -5.2, "upper_mark_eV": -0.6}, "As 4s": {"electrons_per_atom": 0.5, "centre_eV": -8.24, "lower_mark_eV": -8.4, "upper_mark_eV": -7.7}, "As 4p": {"electrons_per_atom": 1.2, "centre_eV": -4.68, "lower_mark_eV": -5.2, "upper_mark_eV": -2.7}, "O 2p": {"electrons_per_atom": 5.0, "centre_eV": -2.06, "lower_mark_eV": -5.2, "upper_mark_eV": -0.3}}, "shares_within_0.3_eV_of_the_valence_band_top_percent": {"O 2p": 93, "Ti 3d": 4, "the rest": 2}, "shares_within_0.3_eV_of_the_conduction_band_bottom_percent": {"Ti 3d": 82, "O 2p": 9, "As 4s": 4, "As 4p": 2, "the rest": 3}, "shares_of_the_highest_filled_state_percent": {"O 2p": 94, "Ti 3d": 4, "the rest": 2}, "shares_of_the_lowest_empty_state_percent": {"Ti 3d": 76, "O 2p": 10, "As 4s": 8, "As 4p": 1, "the rest": 5}}, "structure": {"cell": {"a": 6.716, "b": 8.779, "c": 7.192, "beta": 114.54}, "sites": [["Na", "4e", 0.2474, 0.075, 0.2367], ["Ti", "4e", 0.2523, 0.7434, 0.9829], ["As", "4e", 0.2495, 0.0678, 0.7486], ["O", "4e", 0.0563, 0.1827, 0.5813], ["O", "4e", 0.1507, 0.5408, 0.3858], ["O", "4e", 0.2502, 0.6856, 0.7511], ["O", "4e", 0.3562, 0.5381, 0.1162], ["O", "4e", 0.4355, 0.1878, 0.913]], "relaxed_in": "r²SCAN", "starting_structure": "a calculated one from the Materials Project"}, "ground_state": {"method": "r²SCAN", "program": "our DFT code", "energy_above_hull_meV_per_atom": 0, "magnetic_order": "none"}, "run_times": {"this_property": ["Our DFT code, r²SCAN single point with density of states (32 atoms, 48 k-points, 567-point k-mesh for the density of states): 69 s on 16 vCPUs (AMD EPYC)."]}}